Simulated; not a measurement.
{"formula": "Ti4MnRh", "space_group": "P4/mmm", "property": "magnetocrystalline anisotropy and orbital moments", "method": {"name": "r²SCAN with spin–orbit coupling, in the projected form, by second variation, summed by tetrahedra", "program": "dft", "known_error": "On 20 ferromagnetic metals in our tests, given their measured structures and orders, it had the measured easy direction for 16 and the anisotropy constant within a factor of two for 10, but another order can reverse its sign. r²SCAN has no unique form for spins that can tilt. On 60 random magnets with small cells, in the DFT code but with smearing, older PAW data and coarser k-meshes, the spin–orbit part in its multicollinear form, which we trust less, differed from the projected form's by a median of 21%, and had the other sign for 6. In the projected form, second variation came within 10% of self-consistent runs for 56 of the 58 of those that had both."}, "notes": ["The anisotropy is for 0 K, and includes the dipolar energy. We haven't tested the orbital moments against measurements.", "An element's sites are numbered as they come in the structure.", "The remaining notes are on the crystal's structure and ground state.", "r²SCAN can give a metal moments that are too large, or that the real one lacks, and can choose the wrong order."], "structure": {"cell": {"a": 3.06, "c": 9.623}, "sites": [["Ti", "2g", 0, 0, 0.337], ["Ti", "2h", 0.5, 0.5, 0.1518], ["Mn", "1a", 0, 0, 0], ["Rh", "1d", 0.5, 0.5, 0.5]], "relaxed_in": "r²SCAN", "starting_structure": "a calculated one from the Open Quantum Materials Database"}, "values": {"anisotropy_constant_MJ_per_m3": -0.074, "anisotropy_energy_meV_per_magnetic_atom": -0.042, "easy_plane_at_right_angles_to": "c", "direction_is_clear_of_the_k_point_error": true, "orbital_moments_μB": {"spins along c": {"Ti1": -0.003, "Ti2": -0.005, "Mn": 0.013}, "spins along a": {"Ti1": 0.0, "Ti2": -0.004, "Mn": 0.012}}}, "ground_state": {"method": "r²SCAN", "program": "dft", "energy_above_hull_meV_per_atom": 59, "magnetic_order": "antiferromagnetic"}, "notes_on_the_results": {"notes": ["In the calculated order, spins are parallel out to 9.18 Å, and opposed in all of the Mn–Mn pairs at 9.62 Å and in none at 9.68 Å. The real crystal's pattern can be another.", "Spin–orbit coupling is added to the collinear state by second variation. In r²SCAN the spin moments within atomic spheres are Ti1 ±0.18, Ti2 ±0.40, Mn ±1.93 μB. The magnetic atoms are taken to be those of Mn.", "The spins lie in the plane at right angles to c. Along c they cost 0.042 meV per magnetic atom more, so K = −0.074 MJ/m³, to within about 0.004 from the k-points and how they are summed.", "In meV per magnetic atom, the energy along a less that along c is made of −0.0184 from spin–orbit coupling in second variation with smearing, −0.0040 from removing the smearing and −0.0193 from the dipolar fields between the atoms (without a sample's shape). Half the change in each element's spin–orbit energy is Ti −0.0077, Mn −0.0172, Rh +0.0053. That splits what two elements cause together equally between them, and would add up to the first part if second order were exact.", "Orbital moments are means over a site's atoms, projected on orthogonalised (Löwdin) atomic orbitals, in second variation, and positive where parallel to the atom's spin.", "The dipolar part is summed over the spin density of the run without spin–orbit coupling. It leaves out each atom's field on itself, taking an atom to be all the points that lie nearest to it. With touching spheres as the atoms, it would be −0.0182 meV per magnetic atom, in place of −0.0193.", "In its projected form, r²SCAN sees the spin density only along the direction that is being tested, so a tilt of the spins away from that direction has no exchange field.", "The finest k-mesh has 1,936 points. The directions' energies are summed on it by tetrahedra, which have no smearing but converge more slowly with the k-mesh. The density, the spin and orbital moments and the elements' shares have a Gaussian smearing of 0.1 eV. The PAW data and the cutoff, of 528 eV, are the defaults of the DFT code."]}, "run_times": {"this_property": ["r²SCAN single point (12 atoms, 242 k-points, spin-polarised): 45 s on 4 vCPUs (Intel Xeon).", "NumPy and SciPy, dipolar sum over the spin density: 9 s on 4 vCPUs (Intel Xeon).", "r²SCAN single point with force-theorem magnetic anisotropy, continued from the converged state, 2 runs (12 atoms, 242 k-points, spin-polarised): 2.1 min and 6.9 min (1,936-point k-mesh for the non-self-consistent bands) on 4 vCPUs (Intel Xeon).", "Together these used 40 vCPU-minutes."]}}